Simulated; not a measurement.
{"what": "Modifying a surface, as before an etch: OH replaced by Cl, on α-quartz SiO₂(10-10) with 7.6 vicinal silanols per nm²", "coverage": "1 exchange in the cell, which is 0.8 per nm², or 1/5 for each (1×1) cell of the unreconstructed face", "series": "The coverage changes, through 1, 3, 7 and 10 in the cell.", "method": "Plane-wave PAW DFT in our DFT code, with a smooth cutoff centred on 570 eV, a Γ-centred 2×2 mesh, a dipole correction, and Gaussian smearing of 0.02 eV, extrapolated to zero. Slabs and gases were relaxed in r²SCAN+rVV10. RPBE, rev-vdW-DF2 and HSE06 are single points on the r²SCAN+rVV10 structures and lattice, and of those only rev-vdW-DF2 has dispersion. The cell keeps the untreated lattice, so a modified layer can be strained. Energies have no zero-point, thermal or spin–orbit terms, and none is a barrier. Each slab's energy had a search for lower electronic states, spin-polarised ones included (a lighter one in HSE06). Each gas is the lowest of a few shapes, in each functional's own lowest spin, which needn't be the measured ground state.", "starting_surface": "H₂₀O₇₀Si₃₀, over 130.8 Å². The slab was cut from the bulk crystal, with six planes of Si. Its lowest layers are held at the bulk's places, and their cut bonds are capped with OH. Its top was annealed with the learned potential PET-MAD-S 1.6, and r²SCAN+rVV10 then chose among several forms.", "search": "Basin hopping with short anneals, on the learned potentials PET-MAD-XS and PET-MAD-S (1.6), which have no spin, tried 4,099 structures, with the added atoms on the surface, in its bonds and beneath it. The lowest structures with other added elements were also tried here, first on a learned potential. The structure shown was missed by this coverage's own search, and made from the lowest with another element in the added one's place. The surface's own atoms could move, but none was added or lost beyond the exchange, which fixes only the net composition. A structure didn't count if a molecule had come off (but for a hydride that hydrogen bonds hold), if two like added atoms had bonded, if one lay among the held atoms, or if it stood over 6 Å above the starting top. DFT calculated 14 of them and relaxed 10, with PET-MAD-S choosing the optimiser's steps. The lowest in this cell needn't be the real surface's form, nor one that it can reach.", "known_errors": "This surface's values haven't been checked against measurements. On elemental metals, r²SCAN+rVV10 overbound 14 measured adatoms by a mean 12% of their bonds (0.41 eV), and RPBE erred by 5%. Against nine measured enthalpies of reactions among main-group gases, the bare electronic energies were off by a mean 2% (0.16 eV) in r²SCAN+rVV10, 8% in RPBE, 5% in rev-vdW-DF2 and 2% in HSE06. Against four of tungsten's fluorides, which also lack spin–orbit coupling, r²SCAN+rVV10 overbound by a mean 7% (0.9 eV). Removal energies haven't been checked against measurements, and aren't etch rates. They can jump by several eV between coverages, with how well the hole heals. Of about 1,600 whose remaining atoms another calculation also reached, a fifth were over 10% lower with the rest in its lowest known form. RPBE's removal energies can be far below the others'. In one test each on Si, TiN and HfO₂, relaxing the slabs in RPBE at its own volume raised them by 1, 5 and 19% (up to 0.65 eV), which closed under a fifth of that difference. A second search, twice as hard and from another seed, ended over 0.05 eV a cell above or below the first in 3 of 78 plain overlayers, and in 33 of 76 rebuilt layers. Those 33 differed by a median 3% of the mean reaction energy (0.04 eV), and four by over 10%. On the same structures and one k-point, VASP differed from our DFT code by a mean 0.7% in both 173 reaction energies (0.01 eV) and 100 removal energies (0.03 eV).", "lowest_structure_in_r²SCAN+rVV10": "The added atoms lie on the surface, and break none of its back bonds.", "reaction_energies_eV (negative is downhill)": [{"reaction": "OH(surface) + HCl(g) → Cl(surface) + H₂O(g)", "mean_from_the_starting_surface": {"r²SCAN+rVV10": 0.52, "RPBE": 0.55, "rev-vdW-DF2": 0.5, "HSE06": 0.57}, "methods_on_its_sign": "they agree"}, {"reaction": "OH(surface) + 1/2 Cl₂(g) → Cl(surface) + 1/2 O₂(g) + 1/2 H₂(g)", "mean_from_the_starting_surface": {"r²SCAN+rVV10": 2.04, "RPBE": 2.0, "rev-vdW-DF2": 2.06, "HSE06": 2.21}, "methods_on_its_sign": "they agree"}], "the_modified_layer": {"about": "All in r²SCAN+rVV10, as means over each group. For the surface's own atoms, two numbers are the values before and after the modification. Bonds are judged by distance. A back bond joins two of the starting surface's atoms, other than H and terminal groups, and counts as broken once it's 25% longer or another atom has gone into it. ICOHP (more negative for a stronger covalent bond, and not a bond energy) and the bond order ICOBI come from our DFT code's own, still provisional projection, and compare only between bonds of the same elements. Bader's charges are left out where their basins are in doubt. Löwdin's depend on the projection, and show only trends.", "added_atoms": [{"atoms": "1 Cl, bonded to 1 Si", "height_over_those_Å": 1.68, "Bader_charge_e": -0.77, "Löwdin_charge_e": -0.21, "Cl–Si": {"length_Å": 2.055, "ICOHP_eV": -7.68, "ICOBI": 0.84}}], "lowest_and_highest_added_atom_over_the_starting_top_Å": [0.13, 0.13], "mean_distance_to_the_nearest_like_added_atom_Å": {"Cl": 11.12}, "the_surface's_atoms": [{"atoms": "1 Si, bonded to 1 Cl of the added atoms", "rise_Å": -0.05, "Bader_charge_e": [3.36, 3.3], "change_of_Löwdin_charge_e": -0.15, "back_bonds_an_atom": {"before": 3.0, "kept": 3.0}, "kept_back_bonds": {"to": "O", "length_Å": [1.612, 1.604], "ICOHP_eV": [-9.13, -9.07], "ICOBI": [0.762, 0.778]}}], "broken_back_bonds_in_the_cell": 0}, "levels_eV": {"about": "The edges are the highest filled and lowest empty levels on the mesh, from the vacuum over the top face. The whole slab's are often states of its untreated back, so the upper half's take only levels with a third or more of their weight above about the starting slab's middle, and can jump by 1 eV or more as a level crosses that share. They are a thin slab's, which may be surface states, and aren't the bulk's ionisation energy or electron affinity.", "edges": {"r²SCAN+rVV10": {"before": {"whole_slab": [-8.49, -2.05], "upper_half": [-8.49, -2.05]}, "after": {"whole_slab": [-8.29, -2.1], "upper_half": [-8.29, -1.59]}}, "HSE06": {"before": {"whole_slab": [-9.4, -1.85], "upper_half": [-9.4, -1.43]}, "after": {"whole_slab": [-9.19, -1.92], "upper_half": [-9.19, -1.44]}}}, "rise_of_the_vacuum_level_over_the_held_atoms'_potential": {"r²SCAN+rVV10": 0.07, "RPBE": 0.07, "rev-vdW-DF2": 0.07, "HSE06": 0.07}}, "other_structures": {"others_that_r²SCAN+rVV10_relaxed_to_within_0.01_to_0.2_eV_a_cell": 5, "some_with_other_sites_or_bonds (which needn't be the next lowest)": [{"r²SCAN+rVV10_energy_above_this_one_eV_a_cell": 0.46, "added_atoms": "1 Cl bonded to 1 Si. Broken bonds of the surface's own: 1."}]}, "structure": {"about": "Relaxed in r²SCAN+rVV10, in Cartesian Å, and without its 65 deepest atoms.", "cell": [[11.121, 0.0, 0.0], [0.937, 11.766, 0.0], [0.0, 0.0, 29.0]], "added": ["Cl 1.95 1.77 11.14"], "others": ["H 3.82 11.62 11.19", "O 4.31 10.79 11.05", "H 1.21 7.07 11.05", "O 9.76 1.37 11.04", "O 5.91 3.81 11.04", "H 5.48 4.69 11.04", "H 9.50 2.31 11.01", "O 8.47 8.52 11.01", "O 1.66 6.20 11.01", "H 10.68 8.68 11.00", "H 8.06 9.41 11.00", "H 8.10 4.07 10.98", "H 3.86 6.33 10.98", "H 6.47 11.04 10.96", "O 11.61 8.62 10.74", "O 4.79 6.27 10.72", "O 9.02 3.97 10.71", "O 7.39 10.96 10.66", "O 11.93 11.14 9.92", "O 6.82 1.71 9.87", "O 9.43 6.45 9.85", "O 5.14 8.77 9.82", "O 2.64 4.21 9.72", "Si 5.81 2.94 9.68", "Si 9.94 0.58 9.67", "Si 4.10 9.98 9.67", "Si 8.36 7.65 9.66", "Si 1.51 5.36 9.64", "Si 1.03 9.60 9.54", "Si 9.61 4.89 9.50", "Si 5.33 7.20 9.49", "Si 2.77 2.63 9.47", "Si 6.98 0.16 9.45", "O 2.62 9.35 9.42", "O 11.20 4.64 9.38", "O 4.34 2.30 9.36", "O 6.92 6.95 9.36", "O 9.48 11.63 9.20", "O 10.51 1.52 8.48", "O 6.27 3.87 8.44", "O 4.53 10.91 8.41", "O 8.81 8.57 8.40", "O 1.92 6.29 8.38", "O 1.98 2.13 8.17", "O 11.40 9.24 8.15", "O 4.55 6.85 8.12", "O 8.86 4.54 8.11", "O 7.09 11.63 8.10", "Si 0.62 1.62 7.43", "Si 10.07 8.69 7.41", "Si 7.51 3.98 7.40", "Si 3.20 6.33 7.39", "Si 5.77 11.04 7.39"]}, "run_times": ["r²SCAN+rVV10 relaxation of the starting surface in our DFT code, with other functionals' single points (120 atoms): 678 s on 16 vCPUs (Intel Xeon).", "r²SCAN+rVV10 relaxations of a gas in our DFT code, with other functionals' single points, 5 runs (2 to 3 atoms): 29 to 800 s each on 8 vCPUs (AMD EPYC).", "r²SCAN+rVV10 relaxations with the treatment undone, in our DFT code (120 atoms): 878 s on 16 vCPUs (AMD EPYC 9755).", "HSE06 single points in our DFT code, from r²SCAN+rVV10's states, 2 runs (119 to 120 atoms): 38 to 42 s each on one H100.", "basin hopping on the learned potentials PET-MAD-XS and PET-MAD-S (1.6), 2 runs (119 atoms): 1,527 to 1,588 s each on 16 vCPUs (AMD EPYC).", "r²SCAN+rVV10 relaxations of a coverage's candidates in our DFT code, with other functionals' single points, 2 runs (119 atoms): 594 to 2,058 s each on 16 vCPUs (AMD EPYC 9755).", "relaxations with a learned potential, and not DFT (119 atoms): 1 s on one shared H100.", "a look for atoms to remove, on the learned potential PET-MAD-S (1.6): 1 s on 16 vCPUs (Intel Xeon 6975P-C)."]}